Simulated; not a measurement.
{"formula": "Sr4Au3In", "space_group": "Pmm2", "property": "Mössbauer parameters", "of": {"nucleus": "197Au"}, "method": {"name": "r²SCAN", "program": "dft", "known_error": "Those of linear gold(I) were 11 to 38% too small, and those of square-planar gold(III) up to 1.9 mm/s off, most of all where the measured one is near zero."}, "notes": ["Spin–orbit coupling is left out, which can move the gradients at and beside Au and In. In our tests it moved some heavy elements' by next to nothing, and Bi's in Bi₂Se₃ by over half.", "Where the asymmetry is near 1, the signs and Vzz's axis say little.", "The line was fitted to shifts from −1.47 to +2.45 mm/s, so one outside that range may be further off."], "structure": {"cell": {"a": 4.324, "b": 4.835, "c": 11.839}, "sites": [["Sr", "1a", 0, 0, 0], ["Sr", "1b", 0, 0.5, 0.2935], ["Sr", "1c", 0.5, 0, 0.5056], ["Sr", "1d", 0.5, 0.5, 0.7747], ["Au", "1a", 0, 0, 0.7164], ["Au", "1b", 0, 0.5, 0.5677], ["Au", "1c", 0.5, 0, 0.2164], ["In", "1d", 0.5, 0.5, 0.0753]], "relaxed_in": "r²SCAN", "starting_structure": "a calculated one from the Alexandria database"}, "values": {"sites": {"Au1": {"isomer_shift_mm_per_s": null, "quadrupole_splitting_mm_per_s": 1.45, "Vzz_1e21_V_per_m2": 12.8, "asymmetry": 0.67, "Vzz_axis": "along a"}, "Au2": {"isomer_shift_mm_per_s": null, "quadrupole_splitting_mm_per_s": 1.35, "Vzz_1e21_V_per_m2": 11.2, "asymmetry": 0.93, "Vzz_axis": "along a"}, "Au3": {"isomer_shift_mm_per_s": null, "quadrupole_splitting_mm_per_s": 3.23, "Vzz_1e21_V_per_m2": 28.8, "asymmetry": 0.59, "Vzz_axis": "along a"}}}, "ground_state": {"method": "r²SCAN", "program": "dft", "energy_above_hull_meV_per_atom": 41, "magnetic_order": "none"}, "notes_on_the_results": {"notes": ["The parameters are for atoms at rest. Velocities are for the γ ray of 77.3 keV. The splitting has the sign of eQVzz, for the ground level's tabulated quadrupole moment Q of +547 mb (Stone, IAEA, INDC(NDS)-0833, 2021). A site's number counts its element's sites in the structure's order.", "At Au1 the isomer shift comes out as +6.52 mm/s.", "At Au2 the isomer shift comes out as +6.66 mm/s.", "At Au3 the isomer shift comes out as +5.47 mm/s.", "By Löwdin's projections in the DFT code, Au1's d orbitals hold 9.72 electrons, and dxy + dx²−y² − (dxz + dyz)/2 − dz² is 0.00, with z along the axis of Vzz; Au2's d orbitals hold 9.72 electrons, and dxy + dx²−y² − (dxz + dyz)/2 − dz² is −0.01, with z along the axis of Vzz; Au3's d orbitals hold 9.68 electrons, and dxy + dx²−y² − (dxz + dyz)/2 − dz² is −0.03, with z along the axis of Vzz. These counts move charge from anions to cations, so they compare only between sites with like neighbours, and to about 0.03 electron. A positive imbalance makes Vzz more positive, but uneven p orbitals, which aren't counted, often outweigh it.", "The isomer shift is against a source in Pt, from the density at the nucleus by a straight line that is fitted to the measured shifts of 12 sites. It misses those by nearly a fifth of their range, so the shift isn't given as a value."]}, "run_times": {"this_property": ["r²SCAN single point with electric field gradients (8 atoms, 1,560 k-points): 3.7 min on 4 vCPUs (Intel Xeon).", "r²SCAN single point with electric field gradients on a coarser k-mesh as a check (8 atoms, 792 k-points): 50 s on 4 vCPUs (Intel Xeon).", "r²SCAN single point (8 atoms, 336 k-points): 46 s on 4 vCPUs (AMD EPYC).", "Together these used 21 vCPU-minutes."]}}